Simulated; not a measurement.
{"formula": "BaZn2Sn2", "space_group": "P4/nmm", "property": "electron–phonon coupling and superconductivity", "method": {"name": "Harmonic phonons and their coupling to the electrons by linear response in PBEsol, with spin–orbit coupling, and then the isotropic Eliashberg equations, with an assumed μ* of 0.13, the conventional value (arXiv:cond-mat/9604124), which we take at the phonons' root mean square energy", "program": "dft", "known_error": "In our tests on 11 heavy superconductors it gave 0.4 to 3.4 times the measured transition temperatures, and typically 0.8 times."}, "notes": ["The mesh of phonons stands for a supercell 11 Å wide. The electrons' smearing of 0.4 eV, with which the phonons were calculated, can hide a weak charge-density wave. For the sums over the Fermi surface, the phonons and their coupling were interpolated onto a much denser mesh.", "A transition temperature of zero means that none was found down to 0.1 K.", "Our own script gets the gap at 0 K, which is Δ and not 2Δ, from the isotropic transition by Mitrović's fit, the coherence length from that gap, and the penetration depth from λ and the plasma energy, as means over directions for a crystal without defects.", "It's in PBEsol since we don't run r²SCAN's linear response with spin–orbit coupling."], "caution": "Some of these results are doubtful; see the notes after them.", "values": {"electron_phonon_coupling_lambda": 0.43, "lambda_by_the_element_that_moves": {"Ba": 0.08, "Zn": 0.16, "Sn": 0.19}, "three_lowest_branches_share_of_lambda_percent": 25, "most_strongly_coupled_share_of_the_zone_that_gives_half_of_lambda_percent": 24, "superconducting_temperature_K": 0.23, "superconducting_temperature_at_other_mu_star_K": {"0.10": 0.49, "0.16": 0}, "superconducting_temperature_anisotropic_K": 0.32, "superconducting_temperature_by_mcmillans_formula_K": 0.29, "superconducting_temperature_by_allen_and_dynes_formula_K": 0.29, "superconducting_gap_meV": 0.035, "london_penetration_depth_nm": 52, "coherence_length_nm": 3500, "sommerfeld_coefficient_with_phonon_enhancement_mJ_per_K2_per_mol_of_formula_units": 4.7, "states_of_both_spins_at_fermi_level_per_eV_per_atom": 0.28, "plasma_energy_eV": 4.5, "root_mean_square_fermi_speed_1e6_m_per_s": 0.83, "coupling_weighted_logarithmic_mean_phonon_energy_meV": 8.3, "coupling_weighted_root_mean_square_phonon_energy_meV": 11, "lambda_times_mean_square_phonon_energy_meV2": 56, "phonon_energy_below_which_half_of_lambda_lies_meV": 8.6, "highest_phonon_energy_meV": 24}, "structure": {"origin_choice": 2, "cell": {"a": 4.765, "c": 11.27}, "sites": [["Ba", "2c", 0.25, 0.25, 0.2421], ["Zn", "2a", 0.75, 0.25, 0], ["Zn", "2c", 0.25, 0.25, 0.6346], ["Sn", "2b", 0.75, 0.25, 0.5], ["Sn", "2c", 0.25, 0.25, 0.8723]], "relaxed_in": "r²SCAN", "starting_structure": "a measured one from the Crystallography Open Database"}, "ground_state": {"method": "r²SCAN", "program": "dft", "energy_above_hull_meV_per_atom": 0, "magnetic_order": "none"}, "notes_on_the_results": {"notes": ["The values aren't for the structure given, but for the one to which it relaxes again in PBEsol without spin–orbit coupling, where its volume is 3.4% smaller.", "The density of states is averaged over much less than 0.1 eV, and a mean over that range differs from it.", "The anisotropic transition temperature is from equations that let the gap vary over the Fermi surface, and follow the density of states away from the Fermi level. At a quarter of that temperature, the middle 90% of the states at the Fermi level have gaps of 0.029 to 0.062 meV, a spread of 76% of their mean. With a transition under 1 K, that spread is unsure, and isn't among the values.", "With an eighth of the points on the mesh for the Fermi surface, λ comes out 1% lower, and the transition within 0.1 K. The density of states on the mesh for the Fermi surface is 4% above the converged one, so λ is probably about as much too high. The figure that is given for the states at the Fermi level is the converged one, and not the mesh's. The phonons' own mesh wasn't refined. The phonons were calculated directly at none of the wavevectors that would double the primitive cell, so an instability there could be missed."]}, "run_times": {"this_property": ["PBEsol single point, 2 runs (10 atoms): 6 s (32 k-points) and 16 s (384 k-points) on 4 vCPUs (Intel Xeon).", "PBEsol relaxation (10 atoms, 144 k-points, 5 steps): 15 s on 4 vCPUs (Intel Xeon).", "PBEsol relaxation (10 atoms, 384 k-points, 5 steps): 6 s on 16 vCPUs (AMD EPYC).", "PBEsol+SOC DFPT electron–phonon coupling with its ground state, Boltzmann resistivity and Eliashberg equations (10 atoms, 243 k-points, 9-point q-mesh, 4,608-point fine k- and q-mesh): 2.0 h on 60 vCPUs (Intel Xeon).", "Together these used 123 vCPU-hours."]}}